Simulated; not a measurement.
{"formula": "CsCu3O2", "space_group": "P-3m1", "property": "shifts of the vibrations at Γ with pressure", "method": {"name": "harmonic modes at Γ, from force constants by perturbation theory in r²SCAN, in cells with 2% less and more volume, with the shape and atoms relaxed", "program": "The DFT code, with our own scripts for the modes and their slopes", "known_error": "In our tests on 14 insulators without moments, half of 62 measured slopes, all under 10 cm⁻¹ per GPa, were met within 0.4, and nine in ten within 1.1."}, "notes": ["A Grüneisen parameter is −d ln ν/d ln V, and a slope is that times the frequency over the bulk modulus, both at zero pressure and 0 K.", "Under 50 cm⁻¹ neither a Grüneisen parameter nor a slope counts as a value, since a small error in the forces can change them much.", "In our tests, two codes' Grüneisen parameters differed by up to 0.15 for lines above 170 cm⁻¹, and mostly by up to 0.4 for those from 90 to 150, and none under 90 was compared. For a line near 90 cm⁻¹ that pressure softens fast, they were −5.9 and −4.4.", "Polar modes are taken at their transverse frequencies.", "The remaining notes are on the crystal's structure and ground state.", "r²SCAN puts Cu's and Ag's filled d levels too high, so such a compound's gap is typically 0.8 to 1.5 eV too narrow, and can close."], "structure": {"cell": {"a": 5.106, "c": 5.59}, "sites": [["Cs", "1a", 0, 0, 0], ["Cu", "3f", 0.5, 0, 0.5], ["O", "2d", "1/3", "2/3", 0.3047]], "relaxed_in": "r²SCAN", "starting_structure": "a measured one from the Crystallography Open Database"}, "values": {"highest_mode_slope_cm-1_per_GPa": 8.3, "highest_mode_gruneisen_parameter": 0.26, "least_gruneisen_parameter_of_modes_from_50_cm-1": -0.2, "modes": [{"frequency_cm-1": 43, "symmetry": "Eu", "allowed_in": "infrared", "gruneisen_parameter": null, "slope_cm-1_per_GPa": null, "kinetic_energy_and_motion": "Cs 63%, Cu 32%"}, {"frequency_cm-1": 78, "symmetry": "A2u", "allowed_in": "infrared", "gruneisen_parameter": 2.6, "slope_cm-1_per_GPa": 10.3, "kinetic_energy_and_motion": "Cs 63%, Cu 32%"}, {"frequency_cm-1": 113, "symmetry": "A1u", "allowed_in": "neither Raman nor infrared", "gruneisen_parameter": -0.2, "slope_cm-1_per_GPa": -1.3, "kinetic_energy_and_motion": "Cu 100%"}, {"frequency_cm-1": 132, "symmetry": "Eu", "allowed_in": "infrared", "gruneisen_parameter": 0.1, "slope_cm-1_per_GPa": 1.0, "kinetic_energy_and_motion": "Cu 97%"}, {"frequency_cm-1": 192, "symmetry": "Eu", "allowed_in": "infrared", "gruneisen_parameter": 0.65, "slope_cm-1_per_GPa": 6.2, "kinetic_energy_and_motion": "Cu 89%"}, {"frequency_cm-1": 242, "symmetry": "A2u", "allowed_in": "infrared", "gruneisen_parameter": 0.69, "slope_cm-1_per_GPa": 8.4, "kinetic_energy_and_motion": "Cu 83%, O 17%"}, {"frequency_cm-1": 459, "symmetry": "Eg", "allowed_in": "Raman", "gruneisen_parameter": -0.14, "slope_cm-1_per_GPa": -3.1, "kinetic_energy_and_motion": "O 100%; stretches Cu–O"}, {"frequency_cm-1": 512, "symmetry": "A1g", "allowed_in": "Raman", "gruneisen_parameter": 0.43, "slope_cm-1_per_GPa": 11.1, "kinetic_energy_and_motion": "O 100%; stretches Cu–O"}, {"frequency_cm-1": 569, "symmetry": "Eu", "allowed_in": "infrared", "gruneisen_parameter": -0.05, "slope_cm-1_per_GPa": -1.5, "kinetic_energy_and_motion": "O 71%, Cu 29%; stretches Cu–O"}, {"frequency_cm-1": 628, "symmetry": "A2u", "allowed_in": "infrared", "gruneisen_parameter": 0.26, "slope_cm-1_per_GPa": 8.3, "kinetic_energy_and_motion": "O 68%, Cu 32%; stretches Cu–O"}], "bulk_modulus_GPa": 20, "percent_change_of_axes_for_1_percent_of_volume": {"a": 0.21, "c": 0.58}}, "ground_state": {"method": "r²SCAN", "program": "dft", "energy_above_hull_meV_per_atom": 0, "magnetic_order": "none"}, "notes_on_the_results": {"notes": ["A separate calculation of its harmonic spectrum, by frozen waves, found no imaginary mode at its own wavevectors."]}, "run_times": {"this_property": ["r²SCAN relaxation in a fixed cell, 7 runs (6 atoms, 448 k-points): from 10 s (1 step) to 15 s (3 steps) on 4 vCPUs (AMD EPYC), summing to 89 s.", "r²SCAN DFPT Γ-point phonons with their ground state, 3 runs (6 atoms, 135 k-points): 6 to 11 s each on 16 vCPUs, summing to 25 s.", "Together these used 13 vCPU-minutes."]}}